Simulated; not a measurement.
{"material": "amorphous HfTiO₄ on GaN", "family": "amorphous insulators on GaN and silicon carbide", "design": {"channel": "GaN", "host": "Ti", "guest": "Hf", "share": 0.5, "nitrogen": 0}, "what": "one periodic stack of amorphous HfTiO₄ and GaN(0001), with two interfaces", "formula": "Ga120Hf18Ti18H18N120O81", "method": "Quenched from the melt with the learned potential PET-MAD, and partly relaxed in r²SCAN with the channel's inner planes held. The barriers use this stack's line-up, HSE06 edges for the channel, and dielectric-dependent PBE0 edges for the vibrating glass. The channel is two mirrored halves, whose backs are capped with hydrogen and face each other across a gap.", "check_against_measurements": {"summary": "Barriers for holes were compared with 18 photoemission values from three groups, mostly of simple oxides on GaN. A change of insulator within one group's values was 0.63 eV off, against 1.03 eV for predicting no change, but among the metal oxides alone it was hardly better than predicting no change. Barriers for electrons failed the same check (1.6 eV off, no better than no change), and oxynitrides, the interface's own dipole and the other properties are unchecked.", "properties": {"barrier for holes": {"bar": "missed, with an error in a change of 0.63 eV, where 0.5 was allowed and predicting no change gives 1.03", "least_change_taken_as_resolved": "0.65 eV"}}, "failed": {"barrier for electrons": "an error in a change of 1.63 eV, against a bar of 0.50 and 1.60 for predicting no change"}}, "known_limit": "Against 12 measured cases on GaN and SiC, ten of this method's conduction edges were within about 0.8 eV, as often high as low. MgO's was about 3 eV too low, and that of an oxide of Al and Ti 1.5 eV too high. So a change in the barrier for electrons between insulators was no better than predicting none.", "caveats": ["By our own rule, a cell is partly crystallised if its cations' strongest Bragg peak is over half a perfect crystal's. Glassy ones have 0.15 to 0.4 of it, and some lie between.", "The hybrid's gaps of these glasses can miss those of real films by about 2 eV either way. Silica's is 9.9 eV against a measured 8.9 (Afanas'ev and Stesmans, 2000), and MgO's barriers on GaN are 2.3 eV for holes and 0.1 for electrons, against a measured 1.2 and 2.8 (Supardan and colleagues, 2019)."], "against_photoemission": "This very pair wasn't compared. In the check's HfO₂ on GaN, the barrier for holes is 0.31 eV above the median of 2 series of measurements (whose values span 1.3 eV). In the check's TiO₂ on GaN, the insulator's conduction edge over the channel's valence edge is 0.53 eV above one group's measured value, and the barrier for holes is 0.34 eV above one group's measured value. This design may miss by another amount.", "quench_ps": 13.8, "partly_crystallised": false, "strongest_bragg_peak_of_the_cations": 0.347, "barriers_ev": {"electrons": 1.091, "holes": 0.881}, "r2scan_gap_at_one_k_point_ev": 2.395, "largest_force_left_ev_angstrom": 0.129, "structure_from_learned_potential": {"lattice_angstrom": [[9.567, 5.524, 0.0], [-9.567, 5.524, 0.0], [0.0, 0.0, 46.405]], "sites_fractional": [["Ga", 0.0004, 0.5, 0.6047], ["Ga", 0.1676, 0.8327, 0.6039], ["Ga", 0.0024, 0.0007, 0.6043], ["Ga", 0.168, 0.3339, 0.6033], ["Ga", 0.337, 0.6699, 0.6059], ["Ga", 0.3345, 0.1662, 0.6037], ["Ga", 0.5002, 0.4988, 0.6042], ["Ga", 0.6714, 0.8374, 0.605], ["Ga", 0.5059, 0.0022, 0.602], ["Ga", 0.6673, 0.3323, 0.6051], ["Ga", 0.8345, 0.6652, 0.6049], ["Ga", 0.8369, 0.1677, 0.6045], ["N", 0.1689, 0.6667, 0.5913], ["N", 0.3338, 0.9994, 0.5901], ["N", 0.1683, 0.1658, 0.5901], ["N", 0.3359, 0.5026, 0.5913], ["N", 0.504, 0.8331, 0.5906], ["N", 0.501, 0.3328, 0.5908], ["N", 0.6678, 0.6667, 0.5916], ["N", 0.8371, 0.0003, 0.5902], ["N", 0.6721, 0.1712, 0.5902], ["N", 0.832, 0.4995, 0.5907], ["N", 0.9999, 0.8319, 0.591], ["N", 0.0024, 0.3352, 0.5906], ["Ga", 0.1671, 0.6665, 0.5491], ["Ga", 0.333, 0.9999, 0.5483], ["Ga", 0.1667, 0.1662, 0.5484], ["Ga", 0.3338, 0.5007, 0.5489], ["Ga", 0.5006, 0.8326, 0.5487], ["Ga", 0.5004, 0.3333, 0.5487], ["Ga", 0.6671, 0.6669, 0.5491], ["Ga", 0.8337, 0.9999, 0.5486], ["Ga", 0.668, 0.168, 0.5485], ["Ga", 0.833, 0.4999, 0.5489], ["Ga", 0.9998, 0.8331, 0.5488], ["Ga", 1.0, 0.3335, 0.5487], ["N", 0.0, 0.5, 0.5349], ["N", 0.1667, 0.8333, 0.5349], ["N", 0.0, 0.0, 0.5349], ["N", 0.1667, 0.3333, 0.5349], ["N", 0.3333, 0.6667, 0.5349], ["N", 0.3333, 0.1667, 0.5349], ["N", 0.5, 0.5, 0.5349], ["N", 0.6667, 0.8333, 0.5349], ["N", 0.5, 0.0, 0.5349], ["N", 0.6667, 0.3333, 0.5349], ["N", 0.8333, 0.6667, 0.5349], ["N", 0.8333, 0.1667, 0.5349], ["Ga", 0.0, 0.5, 0.4927], ["Ga", 0.1667, 0.8333, 0.4927], ["Ga", 0.0, 0.0, 0.4927], ["Ga", 0.1667, 0.3333, 0.4927], ["Ga", 0.3333, 0.6667, 0.4927], ["Ga", 0.3333, 0.1667, 0.4927], ["Ga", 0.5, 0.5, 0.4927], ["Ga", 0.6667, 0.8333, 0.4927], ["Ga", 0.5, 0.0, 0.4927], ["Ga", 0.6667, 0.3333, 0.4927], ["Ga", 0.8333, 0.6667, 0.4927], ["Ga", 0.8333, 0.1667, 0.4927], ["N", 0.1667, 0.6667, 0.4789], ["N", 0.3333, 1.0, 0.4789], ["N", 0.1667, 0.1667, 0.4789], ["N", 0.3333, 0.5, 0.4789], ["N", 0.5, 0.8333, 0.4789], ["N", 0.5, 0.3333, 0.4789], ["N", 0.6667, 0.6667, 0.4789], ["N", 0.8333, 1.0, 0.4789], ["N", 0.6667, 0.1667, 0.4789], ["N", 0.8333, 0.5, 0.4789], ["N", 0.0, 0.8333, 0.4789], ["N", 1.0, 0.3333, 0.4789], ["Ga", 0.1667, 0.6667, 0.4367], ["Ga", 0.3333, 1.0, 0.4367], ["Ga", 0.1667, 0.1667, 0.4367], ["Ga", 0.3333, 0.5, 0.4367], ["Ga", 0.5, 0.8333, 0.4367], ["Ga", 0.5, 0.3333, 0.4367], ["Ga", 0.6667, 0.6667, 0.4367], ["Ga", 0.8333, 1.0, 0.4367], ["Ga", 0.6667, 0.1667, 0.4367], ["Ga", 0.8333, 0.5, 0.4367], ["Ga", 0.0, 0.8333, 0.4367], ["Ga", 1.0, 0.3333, 0.4367], ["N", 0.0, 0.5, 0.4229], ["N", 0.1667, 0.8333, 0.4229], ["N", 0.0, 0.0, 0.4229], ["N", 0.1667, 0.3333, 0.4229], ["N", 0.3333, 0.6667, 0.4229], ["N", 0.3333, 0.1667, 0.4229], ["N", 0.5, 0.5, 0.4229], ["N", 0.6667, 0.8333, 0.4229], ["N", 0.5, 0.0, 0.4229], ["N", 0.6667, 0.3333, 0.4229], ["N", 0.8333, 0.6667, 0.4229], ["N", 0.8333, 0.1667, 0.4229], ["Ga", 0.0, 0.5, 0.3808], ["Ga", 0.1667, 0.8333, 0.3808], ["Ga", 0.0, 0.0, 0.3808], ["Ga", 0.1667, 0.3333, 0.3808], ["Ga", 0.3333, 0.6667, 0.3808], ["Ga", 0.3333, 0.1667, 0.3808], ["Ga", 0.5, 0.5, 0.3808], ["Ga", 0.6667, 0.8333, 0.3808], ["Ga", 0.5, 0.0, 0.3808], ["Ga", 0.6667, 0.3333, 0.3808], ["Ga", 0.8333, 0.6667, 0.3808], ["Ga", 0.8333, 0.1667, 0.3808], ["N", 0.1667, 0.6667, 0.367], ["N", 0.3333, 1.0, 0.367], ["N", 0.1667, 0.1667, 0.367], ["N", 0.3333, 0.5, 0.367], ["N", 0.5, 0.8333, 0.367], ["N", 0.5, 0.3333, 0.367], ["N", 0.6667, 0.6667, 0.367], ["N", 0.8333, 1.0, 0.367], ["N", 0.6667, 0.1667, 0.367], ["N", 0.8333, 0.5, 0.367], ["N", 0.0, 0.8333, 0.367], ["N", 1.0, 0.3333, 0.367], ["H", 0.3333, 1.0, 0.345], ["H", 0.1667, 0.1667, 0.345], ["H", 0.3333, 0.5, 0.345], ["H", 0.5, 0.8333, 0.345], ["H", 0.6667, 0.6667, 0.345], ["H", 0.6667, 0.1667, 0.345], ["H", 0.8333, 0.5, 0.345], ["H", 0.0, 0.8333, 0.345], ["H", 1.0, 0.3333, 0.345], ["Ga", 0.997, 0.5039, 0.0006], ["Ga", 0.1693, 0.8402, 0.0008], ["Ga", 0.9998, 0.0074, 0.9989], ["Ga", 0.1673, 0.3392, 0.0008], ["Ga", 0.3355, 0.674, 0.0012], ["Ga", 0.3335, 0.1735, 0.0009], ["Ga", 0.5004, 0.5056, 0.0013], ["Ga", 0.6656, 0.838, 0.9998], ["Ga", 0.4993, 0.0059, 0.0001], ["Ga", 0.6634, 0.3366, 0.0006], ["Ga", 0.8351, 0.6748, 0.0001], ["Ga", 0.8333, 0.1715, 0.9993], ["N", 0.165, 0.6698, 0.0139], ["N", 0.333, 0.0065, 0.0143], ["N", 0.1654, 0.1707, 0.0138], ["N", 0.3326, 0.506, 0.0142], ["N", 0.5023, 0.8409, 0.0143], ["N", 0.4999, 0.3386, 0.0147], ["N", 0.6675, 0.6715, 0.0138], ["N", 0.8335, 0.0059, 0.0135], ["N", 0.6675, 0.1705, 0.0136], ["N", 0.8302, 0.505, 0.0138], ["N", 0.0026, 0.8421, 0.0136], ["N", 0.9998, 0.3383, 0.0135], ["Ga", 0.1664, 0.6669, 0.056], ["Ga", 0.3335, 0.0008, 0.0562], ["Ga", 0.1662, 0.1665, 0.0559], ["Ga", 0.3332, 0.5007, 0.0562], ["Ga", 0.501, 0.8347, 0.0561], ["Ga", 0.5002, 0.3339, 0.0563], ["Ga", 0.6671, 0.6674, 0.0559], ["Ga", 0.8336, 0.0009, 0.0555], ["Ga", 0.667, 0.1668, 0.0557], ["Ga", 0.8327, 0.5007, 0.0559], ["Ga", 0.0006, 0.8349, 0.0558], ["Ga", 0.9998, 0.3337, 0.0558], ["N", 0.0, 0.5, 0.0698], ["N", 0.1667, 0.8333, 0.0698], ["N", 0.0, 0.0, 0.0698], ["N", 0.1667, 0.3333, 0.0698], ["N", 0.3333, 0.6667, 0.0698], ["N", 0.3333, 0.1667, 0.0698], ["N", 0.5, 0.5, 0.0698], ["N", 0.6667, 0.8333, 0.0698], ["N", 0.5, 0.0, 0.0698], ["N", 0.6667, 0.3333, 0.0698], ["N", 0.8333, 0.6667, 0.0698], ["N", 0.8333, 0.1667, 0.0698], ["Ga", 0.0, 0.5, 0.1119], ["Ga", 0.1667, 0.8333, 0.1119], ["Ga", 0.0, 0.0, 0.1119], ["Ga", 0.1667, 0.3333, 0.1119], ["Ga", 0.3333, 0.6667, 0.1119], ["Ga", 0.3333, 0.1667, 0.1119], ["Ga", 0.5, 0.5, 0.1119], ["Ga", 0.6667, 0.8333, 0.1119], ["Ga", 0.5, 0.0, 0.1119], ["Ga", 0.6667, 0.3333, 0.1119], ["Ga", 0.8333, 0.6667, 0.1119], ["Ga", 0.8333, 0.1667, 0.1119], ["N", 0.1667, 0.6667, 0.1257], ["N", 0.3333, 1.0, 0.1257], ["N", 0.1667, 0.1667, 0.1257], ["N", 0.3333, 0.5, 0.1257], ["N", 0.5, 0.8333, 0.1257], ["N", 0.5, 0.3333, 0.1257], ["N", 0.6667, 0.6667, 0.1257], ["N", 0.8333, 1.0, 0.1257], ["N", 0.6667, 0.1667, 0.1257], ["N", 0.8333, 0.5, 0.1257], ["N", 0.0, 0.8333, 0.1257], ["N", 1.0, 0.3333, 0.1257], ["Ga", 0.1667, 0.6667, 0.1679], ["Ga", 0.3333, 1.0, 0.1679], ["Ga", 0.1667, 0.1667, 0.1679], ["Ga", 0.3333, 0.5, 0.1679], ["Ga", 0.5, 0.8333, 0.1679], ["Ga", 0.5, 0.3333, 0.1679], ["Ga", 0.6667, 0.6667, 0.1679], ["Ga", 0.8333, 1.0, 0.1679], ["Ga", 0.6667, 0.1667, 0.1679], ["Ga", 0.8333, 0.5, 0.1679], ["Ga", 0.0, 0.8333, 0.1679], ["Ga", 1.0, 0.3333, 0.1679], ["N", 0.0, 0.5, 0.1817], ["N", 0.1667, 0.8333, 0.1817], ["N", 0.0, 0.0, 0.1817], ["N", 0.1667, 0.3333, 0.1817], ["N", 0.3333, 0.6667, 0.1817], ["N", 0.3333, 0.1667, 0.1817], ["N", 0.5, 0.5, 0.1817], ["N", 0.6667, 0.8333, 0.1817], ["N", 0.5, 0.0, 0.1817], ["N", 0.6667, 0.3333, 0.1817], ["N", 0.8333, 0.6667, 0.1817], ["N", 0.8333, 0.1667, 0.1817], ["Ga", 0.0, 0.5, 0.2239], ["Ga", 0.1667, 0.8333, 0.2239], ["Ga", 0.0, 0.0, 0.2239], ["Ga", 0.1667, 0.3333, 0.2239], ["Ga", 0.3333, 0.6667, 0.2239], ["Ga", 0.3333, 0.1667, 0.2239], ["Ga", 0.5, 0.5, 0.2239], ["Ga", 0.6667, 0.8333, 0.2239], ["Ga", 0.5, 0.0, 0.2239], ["Ga", 0.6667, 0.3333, 0.2239], ["Ga", 0.8333, 0.6667, 0.2239], ["Ga", 0.8333, 0.1667, 0.2239], ["N", 0.1667, 0.6667, 0.2377], ["N", 0.3333, 1.0, 0.2377], ["N", 0.1667, 0.1667, 0.2377], ["N", 0.3333, 0.5, 0.2377], ["N", 0.5, 0.8333, 0.2377], ["N", 0.5, 0.3333, 0.2377], ["N", 0.6667, 0.6667, 0.2377], ["N", 0.8333, 1.0, 0.2377], ["N", 0.6667, 0.1667, 0.2377], ["N", 0.8333, 0.5, 0.2377], ["N", 0.0, 0.8333, 0.2377], ["N", 1.0, 0.3333, 0.2377], ["H", 0.3333, 1.0, 0.2596], ["H", 0.1667, 0.1667, 0.2596], ["H", 0.3333, 0.5, 0.2596], ["H", 0.5, 0.8333, 0.2596], ["H", 0.6667, 0.6667, 0.2596], ["H", 0.6667, 0.1667, 0.2596], ["H", 0.8333, 0.5, 0.2596], ["H", 0.0, 0.8333, 0.2596], ["H", 1.0, 0.3333, 0.2596], ["O", 0.0648, 0.3497, 0.7366], ["Ti", 0.3737, 0.701, 0.683], ["O", 0.4383, 0.9834, 0.8567], ["O", 0.1669, 0.3798, 0.8605], ["O", 0.6323, 0.7522, 0.7587], ["O", 0.3487, 0.2066, 0.9612], ["O", 0.0303, 0.5724, 0.8654], ["O", 0.1684, 0.8502, 0.6443], ["O", 0.2916, 0.1485, 0.7951], ["O", 0.3493, 0.4874, 0.7553], ["O", 0.6965, 0.8381, 0.6446], ["O", 0.8689, 0.0129, 0.906], ["O", 0.7794, 0.517, 0.8047], ["Hf", 0.1572, 0.5365, 0.8868], ["O", 0.7812, 0.566, 0.8569], ["Ti", 0.4738, 0.184, 0.9358], ["O", 0.3634, 0.9243, 0.8045], ["O", 0.3468, 0.6817, 0.6452], ["Ti", 0.2291, 0.4007, 0.7244], ["O", 0.931, 0.733, 0.7534], ["O", 0.6828, 0.8382, 0.9609], ["Ti", 0.9308, 0.5598, 0.8308], ["O", 0.834, 0.5118, 0.9154], ["O", 0.4675, 0.0123, 0.9609], ["Ti", 0.1626, 0.1826, 0.6652], ["Ti", 0.7907, 0.0107, 0.8682], ["Hf", 0.7293, 0.957, 0.7749], ["O", 0.9238, 0.1262, 0.8436], ["O", 0.6571, 0.3413, 0.646], ["O", 0.9497, 0.7786, 0.9071], ["O", 0.5165, 0.4936, 0.645], ["Hf", 0.8593, 0.7404, 0.7919], ["Hf", 0.3094, 0.3199, 0.8778], ["O", 0.2481, 0.5415, 0.7004], ["Hf", 0.6061, 0.4758, 0.8275], ["O", 0.3551, 0.7187, 0.9626], ["O", 0.3383, 0.5035, 0.909], ["Ti", 0.2802, 0.295, 0.7821], ["O", 0.2788, 0.1572, 0.8566], ["Hf", 0.0033, 0.828, 0.6711], ["O", 0.9681, 0.4151, 0.8203], ["Ti", 0.0137, 0.6475, 0.7376], ["O", 0.5291, 0.6956, 0.6928], ["Hf", 0.4702, 0.8427, 0.8305], ["O", 0.68, 0.6906, 0.9068], ["O", 0.8655, 0.3467, 0.6983], ["O", 0.1842, 0.6887, 0.9163], ["Hf", 0.8261, 0.8498, 0.9364], ["O", 0.0086, 0.7348, 0.8168], ["Ti", 0.8698, 0.301, 0.7367], ["O", 0.1769, 0.2282, 0.9106], ["Ti", 0.5243, 0.0244, 0.8921], ["O", 0.1746, 0.3119, 0.6422], ["O", 0.9826, 0.0214, 0.9584], ["Ti", 0.5614, 0.0537, 0.7196], ["O", 0.8694, 0.7157, 0.9607], ["O", 0.3444, 0.6743, 0.8637], ["O", 0.6257, 0.8349, 0.86], ["O", 0.6447, 0.9707, 0.8111], ["Hf", 0.3558, 0.9906, 0.664], ["O", 0.4128, 0.706, 0.7977], ["O", 0.4865, 0.8569, 0.9097], ["O", 0.6515, 0.4843, 0.6889], ["Ti", 0.0379, 0.304, 0.8297], ["Hf", 0.0096, 0.1927, 0.9322], ["O", 0.3652, 0.0257, 0.745], ["Hf", 0.4971, 0.6675, 0.8866], ["O", 0.1386, 0.2962, 0.8005], ["O", 0.1763, 0.8305, 0.9605], ["O", 0.0206, 0.0015, 0.6449], ["O", 0.6628, 0.2128, 0.7361], ["Hf", 0.8257, 0.022, 0.6729], ["O", 0.5288, 0.9254, 0.7513], ["Ti", 0.343, 0.3687, 0.9404], ["O", 0.836, 0.1429, 0.6427], ["Hf", 0.8418, 0.4686, 0.6723], ["O", 0.6305, 0.2046, 0.9131], ["O", 0.8424, 0.6702, 0.6461], ["O", 0.8406, 0.8369, 0.6889], ["O", 0.4699, 0.1582, 0.6933], ["Ti", 0.3501, 0.8411, 0.9398], ["Hf", 0.3747, 0.1011, 0.8283], ["O", 0.707, 0.102, 0.8762], ["O", 0.0237, 0.151, 0.6893], ["O", 0.5031, 0.0097, 0.6406], ["Hf", 0.0174, 0.6823, 0.9373], ["O", 0.1945, 0.7355, 0.7513], ["Hf", 0.3054, 0.1314, 0.7198], ["O", 0.4489, 0.4316, 0.7983], ["O", 0.6555, 0.664, 0.8079], ["O", 0.9728, 0.4941, 0.6431], ["O", 0.9183, 0.4749, 0.7515], ["O", 0.3286, 0.2964, 0.6912], ["Ti", 0.3556, 0.8795, 0.7656], ["O", 0.9643, 0.506, 0.961], ["O", 0.8537, 0.2011, 0.959], ["O", 0.1742, 0.9934, 0.6921], ["Ti", 0.7956, 0.6237, 0.8936], ["O", 0.2326, 0.2273, 0.7438], ["O", 0.4738, 0.4962, 0.962], ["Ti", 0.5105, 0.3473, 0.6676], ["O", 0.9779, 0.6593, 0.6963], ["O", 0.6487, 0.3117, 0.961], ["Hf", 0.6651, 0.6741, 0.6708], ["O", 0.4919, 0.504, 0.8627], ["O", 0.8787, 0.9252, 0.7902], ["Hf", 0.8126, 0.3337, 0.9348], ["O", 0.1704, 0.3265, 0.9607], ["O", 0.3761, 0.0234, 0.9133], ["O", 0.688, 0.0304, 0.6989], ["O", 0.382, 0.8724, 0.694], ["O", 0.833, 0.1398, 0.7571], ["O", 0.4419, 0.3154, 0.9126], ["Ti", 0.4987, 0.6215, 0.7803], ["O", 0.9917, 0.354, 0.9121], ["O", 0.5468, 0.2736, 0.8308], ["O", 0.3425, 0.1696, 0.6446]]}, "structure_after_r2scan": {"lattice_angstrom": [[9.567, 5.524, 0.0], [-9.567, 5.524, 0.0], [0.0, 0.0, 46.405]], "sites_fractional": [["Ga", 0.9997, 0.4964, 0.6049], ["Ga", 0.167, 0.8295, 0.6038], ["Ga", 0.0017, 0.9973, 0.6045], ["Ga", 0.1675, 0.3307, 0.6035], ["Ga", 0.3362, 0.6662, 0.6058], ["Ga", 0.3341, 0.1627, 0.6039], ["Ga", 0.4997, 0.4957, 0.6043], ["Ga", 0.6709, 0.8336, 0.6051], ["Ga", 0.5053, 0.9989, 0.602], ["Ga", 0.6669, 0.3292, 0.605], ["Ga", 0.8339, 0.662, 0.6049], ["Ga", 0.8364, 0.164, 0.6049], ["N", 0.1682, 0.6636, 0.5914], ["N", 0.3335, 0.9965, 0.5901], ["N", 0.1679, 0.1627, 0.5902], ["N", 0.3353, 0.4992, 0.5913], ["N", 0.5035, 0.8298, 0.5906], ["N", 0.5006, 0.3299, 0.5908], ["N", 0.6674, 0.6634, 0.5916], ["N", 0.8365, 0.997, 0.5903], ["N", 0.672, 0.168, 0.5904], ["N", 0.8317, 0.4966, 0.5908], ["N", 0.9995, 0.8291, 0.591], ["N", 0.0019, 0.3317, 0.5907], ["Ga", 0.167, 0.666, 0.5491], ["Ga", 0.333, 0.9997, 0.5484], ["Ga", 0.1666, 0.1659, 0.5485], ["Ga", 0.3337, 0.5003, 0.549], ["Ga", 0.5006, 0.8323, 0.5487], ["Ga", 0.5003, 0.3329, 0.5487], ["Ga", 0.6671, 0.6666, 0.5492], ["Ga", 0.8337, 0.9996, 0.5487], ["Ga", 0.6681, 0.1677, 0.5486], ["Ga", 0.8329, 0.4996, 0.5489], ["Ga", 0.9996, 0.8329, 0.5488], ["Ga", 0.9999, 0.3331, 0.5489], ["N", 0.0, 0.5, 0.5349], ["N", 0.1667, 0.8333, 0.5349], ["N", 0.0, 0.0, 0.5349], ["N", 0.1667, 0.3333, 0.5349], ["N", 0.3333, 0.6667, 0.5349], ["N", 0.3333, 0.1667, 0.5349], ["N", 0.5, 0.5, 0.5349], ["N", 0.6667, 0.8333, 0.5349], ["N", 0.5, 0.0, 0.5349], ["N", 0.6667, 0.3333, 0.5349], ["N", 0.8333, 0.6667, 0.5349], ["N", 0.8333, 0.1667, 0.5349], ["Ga", 0.0, 0.5, 0.4927], ["Ga", 0.1667, 0.8333, 0.4927], ["Ga", 0.0, 0.0, 0.4927], ["Ga", 0.1667, 0.3333, 0.4927], ["Ga", 0.3333, 0.6667, 0.4927], ["Ga", 0.3333, 0.1667, 0.4927], ["Ga", 0.5, 0.5, 0.4927], ["Ga", 0.6667, 0.8333, 0.4927], ["Ga", 0.5, 0.0, 0.4927], ["Ga", 0.6667, 0.3333, 0.4927], ["Ga", 0.8333, 0.6667, 0.4927], ["Ga", 0.8333, 0.1667, 0.4927], ["N", 0.1667, 0.6667, 0.4789], ["N", 0.3333, 1.0, 0.4789], ["N", 0.1667, 0.1667, 0.4789], ["N", 0.3333, 0.5, 0.4789], ["N", 0.5, 0.8333, 0.4789], ["N", 0.5, 0.3333, 0.4789], ["N", 0.6667, 0.6667, 0.4789], ["N", 0.8333, 1.0, 0.4789], ["N", 0.6667, 0.1667, 0.4789], ["N", 0.8333, 0.5, 0.4789], ["N", 0.0, 0.8333, 0.4789], ["N", 1.0, 0.3333, 0.4789], ["Ga", 0.1667, 0.6667, 0.4367], ["Ga", 0.3333, 1.0, 0.4367], ["Ga", 0.1667, 0.1667, 0.4367], ["Ga", 0.3333, 0.5, 0.4367], ["Ga", 0.5, 0.8333, 0.4367], ["Ga", 0.5, 0.3333, 0.4367], ["Ga", 0.6667, 0.6667, 0.4367], ["Ga", 0.8333, 1.0, 0.4367], ["Ga", 0.6667, 0.1667, 0.4367], ["Ga", 0.8333, 0.5, 0.4367], ["Ga", 0.0, 0.8333, 0.4367], ["Ga", 1.0, 0.3333, 0.4367], ["N", 0.0, 0.5, 0.4229], ["N", 0.1667, 0.8333, 0.4229], ["N", 0.0, 0.0, 0.4229], ["N", 0.1667, 0.3333, 0.4229], ["N", 0.3333, 0.6667, 0.4229], ["N", 0.3333, 0.1667, 0.4229], ["N", 0.5, 0.5, 0.4229], ["N", 0.6667, 0.8333, 0.4229], ["N", 0.5, 0.0, 0.4229], ["N", 0.6667, 0.3333, 0.4229], ["N", 0.8333, 0.6667, 0.4229], ["N", 0.8333, 0.1667, 0.4229], ["Ga", 0.0, 0.5, 0.3808], ["Ga", 0.1667, 0.8333, 0.3808], ["Ga", 0.0, 0.0, 0.3808], ["Ga", 0.1667, 0.3333, 0.3808], ["Ga", 0.3333, 0.6667, 0.3808], ["Ga", 0.3333, 0.1667, 0.3808], ["Ga", 0.5, 0.5, 0.3808], ["Ga", 0.6667, 0.8333, 0.3808], ["Ga", 0.5, 0.0, 0.3808], ["Ga", 0.6667, 0.3333, 0.3808], ["Ga", 0.8333, 0.6667, 0.3808], ["Ga", 0.8333, 0.1667, 0.3808], ["N", 0.1667, 0.6667, 0.367], ["N", 0.3333, 1.0, 0.367], ["N", 0.1667, 0.1667, 0.367], ["N", 0.3333, 0.5, 0.367], ["N", 0.5, 0.8333, 0.367], ["N", 0.5, 0.3333, 0.367], ["N", 0.6667, 0.6667, 0.367], ["N", 0.8333, 1.0, 0.367], ["N", 0.6667, 0.1667, 0.367], ["N", 0.8333, 0.5, 0.367], ["N", 0.0, 0.8333, 0.367], ["N", 1.0, 0.3333, 0.367], ["H", 0.3333, 1.0, 0.345], ["H", 0.1667, 0.1667, 0.345], ["H", 0.3333, 0.5, 0.345], ["H", 0.5, 0.8333, 0.345], ["H", 0.6667, 0.6667, 0.345], ["H", 0.6667, 0.1667, 0.345], ["H", 0.8333, 0.5, 0.345], ["H", 0.0, 0.8333, 0.345], ["H", 1.0, 0.3333, 0.345], ["Ga", 0.9958, 0.5012, 0.0004], ["Ga", 0.1678, 0.8372, 0.0004], ["Ga", 0.9978, 0.0036, 0.9989], ["Ga", 0.1656, 0.3358, 0.0006], ["Ga", 0.3339, 0.6712, 0.0012], ["Ga", 0.332, 0.1704, 0.0009], ["Ga", 0.4985, 0.5025, 0.001], ["Ga", 0.6643, 0.835, 0.9997], ["Ga", 0.4977, 0.003, 1.0], ["Ga", 0.6617, 0.3336, 0.0004], ["Ga", 0.8338, 0.6716, 0.0001], ["Ga", 0.8317, 0.1684, 0.9995], ["N", 0.1637, 0.6674, 0.0139], ["N", 0.3315, 0.0036, 0.0143], ["N", 0.1638, 0.1677, 0.0138], ["N", 0.331, 0.503, 0.0141], ["N", 0.5011, 0.8383, 0.0142], ["N", 0.4985, 0.3361, 0.0146], ["N", 0.6661, 0.6684, 0.0137], ["N", 0.8321, 0.003, 0.0135], ["N", 0.6661, 0.1679, 0.0137], ["N", 0.8291, 0.5022, 0.0137], ["N", 0.0014, 0.8391, 0.0135], ["N", 0.9987, 0.3358, 0.0135], ["Ga", 0.1661, 0.6666, 0.0559], ["Ga", 0.3332, 0.0004, 0.0561], ["Ga", 0.1659, 0.1662, 0.0558], ["Ga", 0.3329, 0.5003, 0.0561], ["Ga", 0.5008, 0.8345, 0.056], ["Ga", 0.5001, 0.3337, 0.0562], ["Ga", 0.6668, 0.6669, 0.0558], ["Ga", 0.8333, 0.0005, 0.0555], ["Ga", 0.6667, 0.1665, 0.0557], ["Ga", 0.8324, 0.5003, 0.0558], ["Ga", 0.0005, 0.8346, 0.0556], ["Ga", 0.9997, 0.3335, 0.0558], ["N", 0.0, 0.5, 0.0698], ["N", 0.1667, 0.8333, 0.0698], ["N", 0.0, 0.0, 0.0698], ["N", 0.1667, 0.3333, 0.0698], ["N", 0.3333, 0.6667, 0.0698], ["N", 0.3333, 0.1667, 0.0698], ["N", 0.5, 0.5, 0.0698], ["N", 0.6667, 0.8333, 0.0698], ["N", 0.5, 0.0, 0.0698], ["N", 0.6667, 0.3333, 0.0698], ["N", 0.8333, 0.6667, 0.0698], ["N", 0.8333, 0.1667, 0.0698], ["Ga", 0.0, 0.5, 0.1119], ["Ga", 0.1667, 0.8333, 0.1119], ["Ga", 0.0, 0.0, 0.1119], ["Ga", 0.1667, 0.3333, 0.1119], ["Ga", 0.3333, 0.6667, 0.1119], ["Ga", 0.3333, 0.1667, 0.1119], ["Ga", 0.5, 0.5, 0.1119], ["Ga", 0.6667, 0.8333, 0.1119], ["Ga", 0.5, 0.0, 0.1119], ["Ga", 0.6667, 0.3333, 0.1119], ["Ga", 0.8333, 0.6667, 0.1119], ["Ga", 0.8333, 0.1667, 0.1119], ["N", 0.1667, 0.6667, 0.1257], ["N", 0.3333, 1.0, 0.1257], ["N", 0.1667, 0.1667, 0.1257], ["N", 0.3333, 0.5, 0.1257], ["N", 0.5, 0.8333, 0.1257], ["N", 0.5, 0.3333, 0.1257], ["N", 0.6667, 0.6667, 0.1257], ["N", 0.8333, 1.0, 0.1257], ["N", 0.6667, 0.1667, 0.1257], ["N", 0.8333, 0.5, 0.1257], ["N", 0.0, 0.8333, 0.1257], ["N", 1.0, 0.3333, 0.1257], ["Ga", 0.1667, 0.6667, 0.1679], ["Ga", 0.3333, 1.0, 0.1679], ["Ga", 0.1667, 0.1667, 0.1679], ["Ga", 0.3333, 0.5, 0.1679], ["Ga", 0.5, 0.8333, 0.1679], ["Ga", 0.5, 0.3333, 0.1679], ["Ga", 0.6667, 0.6667, 0.1679], ["Ga", 0.8333, 1.0, 0.1679], ["Ga", 0.6667, 0.1667, 0.1679], ["Ga", 0.8333, 0.5, 0.1679], ["Ga", 0.0, 0.8333, 0.1679], ["Ga", 1.0, 0.3333, 0.1679], ["N", 0.0, 0.5, 0.1817], ["N", 0.1667, 0.8333, 0.1817], ["N", 0.0, 0.0, 0.1817], ["N", 0.1667, 0.3333, 0.1817], ["N", 0.3333, 0.6667, 0.1817], ["N", 0.3333, 0.1667, 0.1817], ["N", 0.5, 0.5, 0.1817], ["N", 0.6667, 0.8333, 0.1817], ["N", 0.5, 0.0, 0.1817], ["N", 0.6667, 0.3333, 0.1817], ["N", 0.8333, 0.6667, 0.1817], ["N", 0.8333, 0.1667, 0.1817], ["Ga", 0.0, 0.5, 0.2239], ["Ga", 0.1667, 0.8333, 0.2239], ["Ga", 0.0, 0.0, 0.2239], ["Ga", 0.1667, 0.3333, 0.2239], ["Ga", 0.3333, 0.6667, 0.2239], ["Ga", 0.3333, 0.1667, 0.2239], ["Ga", 0.5, 0.5, 0.2239], ["Ga", 0.6667, 0.8333, 0.2239], ["Ga", 0.5, 0.0, 0.2239], ["Ga", 0.6667, 0.3333, 0.2239], ["Ga", 0.8333, 0.6667, 0.2239], ["Ga", 0.8333, 0.1667, 0.2239], ["N", 0.1667, 0.6667, 0.2377], ["N", 0.3333, 1.0, 0.2377], ["N", 0.1667, 0.1667, 0.2377], ["N", 0.3333, 0.5, 0.2377], ["N", 0.5, 0.8333, 0.2377], ["N", 0.5, 0.3333, 0.2377], ["N", 0.6667, 0.6667, 0.2377], ["N", 0.8333, 1.0, 0.2377], ["N", 0.6667, 0.1667, 0.2377], ["N", 0.8333, 0.5, 0.2377], ["N", 0.0, 0.8333, 0.2377], ["N", 1.0, 0.3333, 0.2377], ["H", 0.3333, 1.0, 0.2596], ["H", 0.1667, 0.1667, 0.2596], ["H", 0.3333, 0.5, 0.2596], ["H", 0.5, 0.8333, 0.2596], ["H", 0.6667, 0.6667, 0.2596], ["H", 0.6667, 0.1667, 0.2596], ["H", 0.8333, 0.5, 0.2596], ["H", 0.0, 0.8333, 0.2596], ["H", 1.0, 0.3333, 0.2596], ["O", 0.0567, 0.3324, 0.7367], ["Ti", 0.3682, 0.6869, 0.683], ["O", 0.4283, 0.964, 0.8566], ["O", 0.1598, 0.3627, 0.8611], ["O", 0.6206, 0.7321, 0.7587], ["O", 0.3449, 0.1966, 0.9612], ["O", 0.0223, 0.5566, 0.8662], ["O", 0.1665, 0.8419, 0.6442], ["O", 0.2826, 0.1241, 0.7946], ["O", 0.3413, 0.4713, 0.7553], ["O", 0.697, 0.8311, 0.6446], ["O", 0.8607, 0.0014, 0.9067], ["O", 0.7728, 0.4933, 0.805], ["Hf", 0.1524, 0.5239, 0.887], ["O", 0.7737, 0.5486, 0.8566], ["Ti", 0.4704, 0.1747, 0.9357], ["O", 0.3559, 0.9037, 0.804], ["O", 0.3442, 0.6724, 0.6451], ["Ti", 0.2216, 0.3848, 0.7246], ["O", 0.9173, 0.7081, 0.753], ["O", 0.6783, 0.828, 0.9609], ["Ti", 0.9243, 0.5393, 0.8309], ["O", 0.8289, 0.5017, 0.9155], ["O", 0.4636, 0.0037, 0.961], ["Ti", 0.1638, 0.1757, 0.6648], ["Ti", 0.7816, 0.9954, 0.869], ["Hf", 0.7206, 0.9364, 0.7748], ["O", 0.917, 0.1048, 0.8441], ["O", 0.6552, 0.3338, 0.6458], ["O", 0.9482, 0.7683, 0.9063], ["O", 0.5161, 0.4879, 0.6449], ["Hf", 0.8511, 0.7184, 0.792], ["Hf", 0.2991, 0.2988, 0.8777], ["O", 0.2431, 0.5264, 0.7003], ["Hf", 0.5984, 0.452, 0.8271], ["O", 0.3521, 0.7091, 0.9624], ["O", 0.3337, 0.4885, 0.909], ["Ti", 0.2718, 0.2716, 0.7823], ["O", 0.2664, 0.1364, 0.8563], ["Hf", 0.0027, 0.8175, 0.6715], ["O", 0.9616, 0.3934, 0.8209], ["Ti", 0.0039, 0.6268, 0.7373], ["O", 0.5261, 0.6859, 0.6925], ["Hf", 0.463, 0.8244, 0.8304], ["O", 0.6767, 0.6768, 0.9066], ["O", 0.858, 0.3327, 0.6983], ["O", 0.1805, 0.6771, 0.9163], ["Hf", 0.8201, 0.8382, 0.9364], ["O", 0.0021, 0.7137, 0.8164], ["Ti", 0.8609, 0.282, 0.7366], ["O", 0.1701, 0.2128, 0.911], ["Ti", 0.5176, 0.0138, 0.8918], ["O", 0.1767, 0.3066, 0.6422], ["O", 0.9768, 0.011, 0.9585], ["Ti", 0.5586, 0.0382, 0.7194], ["O", 0.8672, 0.708, 0.9606], ["O", 0.3396, 0.6582, 0.8643], ["O", 0.6194, 0.8183, 0.8605], ["O", 0.6373, 0.9515, 0.8111], ["Hf", 0.3543, 0.9799, 0.6642], ["O", 0.4053, 0.68, 0.7996], ["O", 0.4828, 0.8523, 0.9103], ["O", 0.6505, 0.4769, 0.6888], ["Ti", 0.0313, 0.2833, 0.8305], ["Hf", 0.0037, 0.1811, 0.9322], ["O", 0.3579, 0.0104, 0.7447], ["Hf", 0.4923, 0.6431, 0.8852], ["O", 0.132, 0.2744, 0.8013], ["O", 0.1724, 0.8221, 0.9604], ["O", 0.0193, 0.9953, 0.6451], ["O", 0.655, 0.1974, 0.7365], ["Hf", 0.8294, 0.0156, 0.6729], ["O", 0.5197, 0.9076, 0.7511], ["Ti", 0.3377, 0.3574, 0.9404], ["O", 0.8373, 0.1367, 0.6429], ["Hf", 0.839, 0.4577, 0.6723], ["O", 0.6275, 0.1929, 0.9134], ["O", 0.8416, 0.6633, 0.646], ["O", 0.8409, 0.8294, 0.6889], ["O", 0.4682, 0.1449, 0.6933], ["Ti", 0.3475, 0.8321, 0.9397], ["Hf", 0.3628, 0.078, 0.8285], ["O", 0.6996, 0.0902, 0.875], ["O", 0.0267, 0.1448, 0.6895], ["O", 0.5011, 0.0017, 0.6406], ["Hf", 0.0155, 0.6743, 0.9369], ["O", 0.1857, 0.7182, 0.7506], ["Hf", 0.3052, 0.1206, 0.7195], ["O", 0.4417, 0.4082, 0.7977], ["O", 0.6491, 0.6404, 0.8078], ["O", 0.9704, 0.4853, 0.6432], ["O", 0.9116, 0.4554, 0.7521], ["O", 0.3301, 0.2872, 0.6911], ["Ti", 0.3465, 0.8642, 0.765], ["O", 0.9617, 0.4986, 0.9609], ["O", 0.8496, 0.1928, 0.9592], ["O", 0.1727, 0.9819, 0.6924], ["Ti", 0.7947, 0.6132, 0.8929], ["O", 0.2288, 0.2134, 0.7435], ["O", 0.4692, 0.4853, 0.9619], ["Ti", 0.5089, 0.341, 0.6674], ["O", 0.9732, 0.647, 0.6962], ["O", 0.6461, 0.3051, 0.961], ["Hf", 0.6648, 0.6677, 0.6709], ["O", 0.4829, 0.4815, 0.8621], ["O", 0.8689, 0.9021, 0.7898], ["Hf", 0.8087, 0.3246, 0.9349], ["O", 0.166, 0.3168, 0.9606], ["O", 0.3709, 0.0147, 0.9132], ["O", 0.6894, 0.0199, 0.6991], ["O", 0.3796, 0.86, 0.6938], ["O", 0.8242, 0.119, 0.7565], ["O", 0.4357, 0.3016, 0.9124], ["Ti", 0.4896, 0.5993, 0.7804], ["O", 0.9867, 0.3426, 0.9123], ["O", 0.5354, 0.2491, 0.8306], ["O", 0.3407, 0.161, 0.6445]]}, "definitions": "The barrier for holes is the channel's valence edge less the insulator's, and that for electrons is the insulator's conduction edge less the channel's. By our own rule, the glass's valence edge passes over one filled level for every 20 anions, which in oxides usually puts it 0.2 to 0.7 eV under the highest, and with nitrogen can put it further. Its conduction edge passes over up to as many empty levels that are spread over fewer than ten atoms.", "run_times": ["r²SCAN and HSE06 on the channel's crystal (4 atoms): 11 s on 16 vCPUs (Intel Xeon).", "melt, quench and vibrations of the glass with PET-MAD, 6 runs (102 atoms): 2,140 to 2,190 s each on 4 vCPUs (AMD EPYC).", "r²SCAN relaxation of the glass in the DFT code, 6 runs (102 atoms): 198 to 529 s each on 16 vCPUs (AMD EPYC, Intel Xeon).", "levels of the glass in the DFT code, once with HSE06 and twice with dielectric-dependent PBE0, 6 runs (102 atoms): 435 to 1,007 s each on 16 vCPUs (AMD EPYC, Intel Xeon).", "melt and quench of the insulator on the channel with PET-MAD, 10 runs (285 atoms): 723 to 2,767 s each on 16 vCPUs (AMD EPYC, Intel Xeon).", "r²SCAN relaxation of the stack in the DFT code, 10 runs (375 atoms): 566 to 1,362 s each on 16 vCPUs (AMD EPYC, Intel Xeon)."]}